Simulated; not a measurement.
{"formula": "Y4CS2", "space_group": "Cmmm", "property": "surface energy and work function", "of": {"face": "(1 1 0)", "terminations": ["S, with 2 Y at 1.73 Å beneath it as cut", "2 Y, with CS at 1.42 Å beneath it as cut"]}, "method": {"name": "r²SCAN on a slab", "program": "dft", "known_error": "In our r²SCAN tests, work functions were 0.2 eV too low on average and up to 0.7 (37 faces of 16 crystals), and five elements' mean surface energies within 21% of measurement; compounds' are untested."}, "notes": ["The surface stress is rough: in our test on one face of a metal, it went from 0.8 to 1.9 N/m with the mesh and the thickness.", "The cut breaks 11.9 Y–S (2.72 Å) bonds per nm², for the two new faces together.", "The slab's two sides differ, so its energy and stress are their means, and any pair of numbers is in the order of the terminations.", "The slab is bare and stoichiometric. A learned potential (PET-OMat) chose its cut and starting positions, from which r²SCAN relaxed it, with its middle held. A reconstruction may have been missed, and no other thickness was tried."], "structure": {"cell": {"a": 7.733, "b": 10.85, "c": 3.787}, "sites": [["Y", "4g", 0.2792, 0, 0], ["Y", "4j", 0, 0.271, 0.5], ["C", "2c", 0.5, 0, 0.5], ["S", "4e", 0.25, 0.25, 0]], "relaxed_in": "r²SCAN", "starting_structure": "a calculated one from the Alexandria database", "slab": {"atoms": 14, "thickness_A": 12.6, "surface_cell": {"a": 3.79, "b": 6.66, "gamma": 90.0}}}, "values": {"mean_surface_energy_J_per_m2": 1.14, "work_function_eV": [4.51, 3.89], "mean_tensile_surface_stress_averaged_over_directions_N_per_m": 0.3, "outer_atoms_move_out_from_slab_middle_A": [{"S": -0.05}, {"Y": -0.01}]}, "ground_state": {"method": "r²SCAN", "program": "dft", "energy_above_hull_meV_per_atom": 46, "magnetic_order": "none"}, "notes_on_the_results": {"notes": ["Another cut of this face gives 1.14 J/m²."]}, "run_times": {"this_property": ["The learned potential PET-OMat, first guess at the structure, which DFT may not use (7 atoms): 12 s on 4 vCPUs (AMD EPYC).", "The learned potential PET-OMat, screening and relaxations of candidate slabs, 3 runs (at most 112 atoms): from 36 s (1 face) to 2.7 min (13 faces) on 16 vCPUs, summing to 4.2 min.", "r²SCAN relaxation in a fixed cell, 5 runs (cell with vacuum, 5 steps): from 28 s (28 atoms, 25 k-points) to 75 s (42 atoms, 30 k-points) on 16 vCPUs (Intel Xeon), summing to 3.6 min.", "r²SCAN single point, 10 runs: from 7 s (7 atoms, 1,260 k-points) to 1.9 min (42 atoms, 60 k-points, cell with vacuum) on 16 vCPUs, summing to 6.1 min.", "Together these used 3.7 vCPU-hours.", "These runs were for 5 cuts of its faces together."]}}